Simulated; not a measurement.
{"formula": "Ca2MnO4", "space_group": "Pbam", "property": "altermagnetism and spin splitting", "method": {"name": "r²SCAN+U (U = 1.7 eV on Mn)", "program": "dft", "known_error": "Its classing of a given order agreed with a second analysis for all 137 antiferromagnets in our tests, and r²SCAN overstated the largest splitting by 40% in the one metal that we set against photoemission (Yang et al., arXiv:2405.12575)."}, "notes": ["These values belong to the calculated collinear order, which may well not be the real one, and another order would have others.", "The remaining notes are on the crystal's structure and ground state.", "In our tests on oxides, the gap in r²SCAN with a U missed measured ones by 0.5 eV on average, and was about as often too wide as too narrow.", "r²SCAN+U can choose the wrong magnetic order, or give one to a crystal that really has none."], "caution": "Some of these results are doubtful; see the notes after them.", "values": {"is_altermagnet": true, "largest_spin_moment_within_a_sphere_μB": 2.7, "wave_type": "d", "mean_splitting_in_the_top_1_eV_of_filled_states_eV": 0.02, "mean_splitting_in_the_bottom_1_eV_of_empty_states_eV": 0.008, "largest_splitting_in_those_filled_states_eV": 0.17, "is_clearly_below_other_sorts_of_order": false, "best_other_order_less_best_altermagnet_meV_per_magnetic_atom": 0.3}, "measured": ["Measured on Ca2MnO4 (I41/acd): ordered moment 2.6 μB (for Mn, 1.5 K, neutron powder diffraction).", "Measured on Ca2MnO4 (K2NiF4 type): ordered moment 2 μB (for Mn, neutron diffraction)."], "structure": {"cell": {"a": 5.672, "b": 9.327, "c": 3.109}, "sites": [["Ca", "4g", 0.0799, 0.3177, 0], ["Mn", "2b", 0, 0, 0.5], ["O", "4g", 0.2098, 0.0489, 0], ["O", "4h", 0.1254, 0.8141, 0.5]], "relaxed_in": "r²SCAN+U (U = 1.7 eV on Mn)", "starting_structure": "a calculated one from the Open Quantum Materials Database"}, "ground_state": {"method": "r²SCAN+U", "program": "dft", "energy_above_hull_meV_per_atom": 46, "magnetic_order": "antiferromagnetic"}, "notes_on_the_results": {"notes": ["In the calculated order, spins are parallel out to 3.11 Å, and opposed in all of the Mn–Mn pairs at 5.46 Å and in none at 5.67 Å. The real crystal's pattern can be another.", "It is an altermagnet, of d-wave type. No translation or inversion takes one spin's atoms to the other's, but a twofold screw rotation does. So the two spins' bands are split, with a sign that changes across two surfaces through Γ. Of the orders that were searched, the best that isn't an altermagnet lies within 0.5 meV per Mn of it, which is too close to rank. That compares the best order of each sort on the structure and k-points of the search's rougher runs, and so leaves out what each gains by relaxing. An order that alternates from cell to cell is no altermagnet. For each of the 7 distinct ways to double the cell, the one that is most like this order was also run, with no atom moved from this order's own relaxed structure. The lowest of those, which alternates across the (010) planes, lies within 0.5 meV per Mn of it, which is too close to rank. The energy that is given for the best other order counts the lowest of the doubled cells too.", "The splittings leave out spin–orbit coupling, and are between each band and the same band of the other spin at its k-point. A mean splitting is over a mesh of 1,009 k-points that is skewed to keep off the planes where symmetry allows no splitting. The largest splitting found in the top 1 eV of the filled states is 0.17 eV, between −0.94 and −0.77 eV from the valence top, at a point near k = (0.26, 0.17, 0.01). Bands are paired in order of energy, which understates a splitting where they cross. Here k is in the reciprocal axes of the conventional cell.", "The remaining notes are on the crystal's structure and ground state.", "The crystal lies 46 meV per atom above another structure of this formula, one from the Materials Project in space group I4_1/acd."]}, "run_times": {"this_property": ["r²SCAN+U single point with band energies (14 atoms, 216 k-points, bands at 504 k-points, spin-polarised): 56 s on 16 vCPUs (Intel Xeon).", "r²SCAN+U single point, 8 runs (spin-polarised): from 18 s to 40 s (both of those: 28 atoms, 96 k-points) on 16 vCPUs, summing to 3.7 min.", "Together these used 74 vCPU-minutes."]}}